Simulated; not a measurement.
{"formula": "Ti2VGa", "space_group": "P4/mmm", "property": "magnetic ordering temperature, exchange couplings and magnons", "method": {"name": "r²SCAN linear response, with a classical Monte Carlo", "program": "The DFT code and UppASD 6.0.2"}, "notes": ["The spins are turned slightly, with all the electrons free to relax, and the energy is mapped on E = −Σ J e·e over pairs of unit vectors, so a positive J favours parallel spins.", "The model leaves out anisotropy, which can hold a collinear order against a small gain.", "The Curie–Weiss temperature is much rougher than an ordering temperature, and can have the wrong sign where couplings compete.", "A coupling's neighbours are the number of such pairs that an atom of its first site has, on average.", "The remaining notes are on the crystal's structure and ground state.", "r²SCAN can give a metal moments that are too large, or that the real one lacks, and can choose the wrong order."], "caution": "Some of these results are doubtful; see the notes after them.", "structure": {"cell": {"a": 3.215, "c": 6.043}, "sites": [["Ti", "2g", 0, 0, 0.247], ["V", "1c", 0.5, 0.5, 0], ["Ga", "1d", 0.5, 0.5, 0.5]], "relaxed_in": "r²SCAN", "starting_structure": "a calculated one from the Alexandria database"}, "values": {"neel_temperature_K": null, "mean_field_temperature_K": null, "curie_weiss_temperature_K": 68, "model_keeps_the_order": false, "magnon_bandwidth_meV": null, "mean_spins_with_what_they_induce_μB": {"V": 1.27}, "chief_couplings": [{"pair": "V–V", "distance_Å": 3.21, "neighbours": 4, "spins": "opposed", "J_meV": -8.6}, {"pair": "V–V", "distance_Å": 4.55, "neighbours": 4, "spins": "parallel", "J_meV": 15.4}, {"pair": "V–V", "distance_Å": 6.04, "neighbours": 2, "spins": "opposed", "J_meV": -4.7}, {"pair": "V–V", "distance_Å": 6.43, "neighbours": 4, "spins": "parallel", "J_meV": -6.1}, {"pair": "V–V", "distance_Å": 6.85, "neighbours": 8, "spins": "parallel", "J_meV": 1.2}, {"pair": "V–V", "distance_Å": 7.19, "neighbours": 8, "spins": "opposed", "J_meV": 5.2}, {"pair": "V–V", "distance_Å": 9.09, "neighbours": 4, "spins": "parallel", "J_meV": 2.4}]}, "ground_state": {"method": "r²SCAN", "program": "dft", "energy_above_hull_meV_per_atom": null, "magnetic_order": "antiferromagnetic"}, "notes_on_the_results": {"notes": ["In this calculation it is a metal.", "All of one atom's couplings add up to: V +62.4 meV. In such a sum each counts as positive where it favours this order. The model fades them out between 12 and 24 Å, and each sum is of the faded ones, though the chief couplings are given whole. In the model, parallel spins lie 22 meV per spin above this order, with the structure held.", "Cooled in UppASD, the model ends in a spiral or canted state, 12 meV per spin below this order. That gain is 28.0% of the cooled state's energy. In that state the V–V pairs at 4.55 Å that are parallel in this order have a mean cosine of +0.25, and the V–V pairs at 7.19 Å that are opposed in this order have a mean cosine of +0.25.", "In a classical Monte Carlo (UppASD) the cooled state orders at 227 K, against 336 K in mean field. Since that state isn't the collinear order that was calculated, neither of its temperatures is given as a value. Couplings from small turns may not hold so far from the calculated order, so they suggest only that turning some spins would lower it.", "The response is on a k-mesh of 864 points, with a smearing of 0.1 eV.", "A metal's distant couplings converge slowly. In our test on 142 metals of up to 16 atoms, by the force theorem, a k-mesh 1.5 times as fine, with the couplings faded out by 36 Å, changed the mean-field temperature by a median 1%. It changed those stiffnesses and magnon speeds that we would give as values by a median 3%, and one in ten by over 14%, and it reversed the order's stability against small turns in 9 of the metals.", "The remaining notes are on the crystal's structure and ground state.", "The energy above the hull isn't given, since it didn't pass our checks."]}, "run_times": {"this_property": ["r²SCAN single point (8 atoms, 147 k-points, spin-polarised, light settings): 6 s on 4 vCPUs (AMD EPYC).", "r²SCAN single point with exchange couplings (8 atoms, 864 k-points, spin-polarised): 8.7 min on 8 vCPUs (Intel Xeon).", "UppASD, classical Heisenberg Monte Carlo temperature scan with the model's ground state (2 spins and 926 couplings per cell, supercells of some thousands of spins): 10 min on 2 vCPUs (AMD EPYC).", "Together these used 90 vCPU-minutes."]}}